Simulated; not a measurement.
{"formula": "Zr2Ni3CuIn2", "space_group": "P3m1", "property": "electric field gradients and quadrupole couplings", "method": {"name": "r²SCAN", "program": "our DFT code", "known_error": "In our tests on 74 crystals, 83 quadrupole couplings of various elements lay typically 10% from the measured ones, and within 25% four times in five, though small ones can be far off."}, "notes": ["The gradients are for atoms at rest. Vzz is the tensor's principal value of largest size. A coupling is the size of eQVzz/h, for the isotope's tabulated quadrupole moment Q (Stone, IAEA, INDC(NDS)-0833, 2021). A site's number counts its element's sites in the structure's order.", "Spin–orbit coupling is left out, which can move the gradients at and beside In. In our tests it moved some heavy elements' by next to nothing, and Bi's in Bi₂Se₃ by over half."], "caution": "Some of these results are doubtful; see the notes after them.", "values": {"sites": {"Zr1": {"Vzz_1e21_V_per_m2": -6.11, "asymmetry": 0.0, "isotope": "91Zr", "quadrupole_coupling_size_MHz": 26.0, "highest_NQR_line_MHz": 7.8}, "Zr2": {"Vzz_1e21_V_per_m2": -4.53, "asymmetry": 0.0, "isotope": "91Zr", "quadrupole_coupling_size_MHz": 19.3, "highest_NQR_line_MHz": 5.79}, "Ni1": {"Vzz_1e21_V_per_m2": -1.95, "asymmetry": 0.0, "isotope": "61Ni", "quadrupole_coupling_size_MHz": 7.64, "highest_NQR_line_MHz": 3.82}, "Ni2": {"Vzz_1e21_V_per_m2": -0.87, "asymmetry": 0.0, "isotope": "61Ni", "quadrupole_coupling_size_MHz": 3.42, "highest_NQR_line_MHz": 1.71}, "Ni3": {"Vzz_1e21_V_per_m2": -2.17, "asymmetry": 0.0, "isotope": "61Ni", "quadrupole_coupling_size_MHz": 8.52, "highest_NQR_line_MHz": 4.26}, "Cu": {"Vzz_1e21_V_per_m2": -2.75, "asymmetry": 0.0, "Vzz_axis": "along c (along its bonds to Ni and Zr)", "isotope": "63Cu", "quadrupole_coupling_size_MHz": 14.6, "highest_NQR_line_MHz": 7.3}, "In1": {"Vzz_1e21_V_per_m2": 20.3, "asymmetry": 0.0, "isotope": "115In", "quadrupole_coupling_size_MHz": 378, "highest_NQR_line_MHz": 63.0}, "In2": {"Vzz_1e21_V_per_m2": 21.2, "asymmetry": 0.0, "isotope": "115In", "quadrupole_coupling_size_MHz": 396, "highest_NQR_line_MHz": 66.0}}}, "structure": {"cell": {"a": 4.318, "c": 7.981}, "sites": [["Zr", "1a", 0, 0, 0], ["Zr", "1b", "1/3", "2/3", 0.4874], ["Ni", "1a", 0, 0, 0.3337], ["Ni", "1a", 0, 0, 0.6558], ["Ni", "1b", "1/3", "2/3", 0.1484], ["Cu", "1b", "1/3", "2/3", 0.8351], ["In", "1c", "2/3", "1/3", 0.2436], ["In", "1c", "2/3", "1/3", 0.7322]], "relaxed_in": "r²SCAN", "starting_structure": "a calculated one from the Open Quantum Materials Database"}, "ground_state": {"method": "r²SCAN", "program": "our DFT code", "energy_above_hull_meV_per_atom": 20, "magnetic_order": "none"}, "notes_on_the_results": {"notes": ["By Löwdin's projections, Cu's d orbitals hold 9.68 electrons, and dxy + dx²−y² − (dxz + dyz)/2 − dz² is 0.00, with z along the axis of Vzz. These counts move charge from anions to cations, so they compare only between sites with like neighbours, and to about 0.03 electron. A positive imbalance makes Vzz more positive, but uneven p orbitals, which aren't counted, often outweigh it.", "The gradient at Ni1, Ni2 and Ni3 is less sure than the known error says. In our repeats of gradients over 0.3 × 10²¹ V/m² that passed our other checks, our DFT code's and VASP's sizes differed by over a quarter at 17 of 48 sites of Ni and 12 of 44 of Ir, against 4% of all others.", "At Zr1, Zr2, Ni1, Ni2, Ni3, In1 and In2, a coarser mesh of k-points may change the gradient by up to a quarter, or by 0.04 × 10²¹ V/m² where it is small."]}, "run_times": {"this_property": ["Our DFT code, r²SCAN single point with electric field gradients, 2 runs (8 atoms): 33 s (1,800 k-points) and 52 s (3,600 k-points) on 16 vCPUs (AMD EPYC).", "Our DFT code, r²SCAN single point (8 atoms, 972 k-points): 72 s on 4 vCPUs (AMD EPYC).", "Together these used 27 vCPU-minutes."]}}